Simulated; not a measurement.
{"formula": "Sc5Rh6Ga", "space_group": "Immm", "property": "relaxed structure and formation energy", "method": {"name": "r²SCAN", "program": "dft", "known_error": "On alloys and other crystals with few anions or none in our tests, it missed measured formation enthalpies by 0.05 eV per atom and volumes by 1.5% on average. Its competing phases and elements may have used any of our builds. Put on one zero, their energies agreed within 0.13 meV per atom in nine of ten, but about one magnetic run in fifty ended in another state."}, "notes": ["A learned potential took the relaxation's first steps, and DFT finished it. No distortion of lower symmetry was looked for, except any that an order of spins or orbitals brings, so the crystal may be unstable against one.", "The hull is built from a list of measured and predicted phases of these elements, in the same method. Most of those were relaxed by a learned potential and then loosely by DFT, which in a few left the potential's cell as it was.", "In our tests the cohesive energies of 22 transition metals missed by 0.4 eV per atom on average, and a compound carries its elements' errors in proportion.", "The states at the Fermi level are averaged over about 0.1 eV.", "A label such as Sc1 counts that element's sites, in the structure's order.", "The formation energy is relative to hcp Sc (ferromagnetic in r²SCAN, unlike the real metal; the moments lower that metal by about 40 meV per Sc atom), fcc Rh and α-Ga.", "Our list of phases has no other structure of this formula, so none was compared."], "values": {"formation_energy_eV_per_atom": -1.043, "energy_above_hull_meV_per_atom": 19, "cohesive_energy_eV_per_atom": 5.68, "band_gap_eV": 0.0, "states_at_fermi_level_per_eV_per_atom": 0.21, "unenhanced_sommerfeld_coefficient_mJ_per_K2_per_mol_of_atoms": 0.5, "density_g_per_cm3": 7.92, "volume_Å3_per_atom": 15.94, "magnetic_order": "none", "dimensions_of_bonding": 3, "is_polar": false, "nearest_neighbours_Å": {"Sc–Rh": 2.67, "Rh–Ga": 2.72}, "neighbours": {"Sc1": "8 Rh (4 at 2.73 and 4 at 2.75 Å), 2 Ga at 3.19 Å and 4 Sc at 3.19 Å", "Sc2": "8 Rh (2 at 2.67, 4 at 2.74 and 2 at 2.85 Å), 2 Ga at 3.10 Å and 4 Sc (2 at 3.19 and 2 at 3.21 Å)", "Sc3": "8 Rh (2 at 2.73, 4 at 2.75 and 2 at 2.77 Å) and 6 Sc (4 at 3.19 and 2 at 3.21 Å)", "Rh1": "6 Sc (2 at 2.67, 2 at 2.75 and 2 at 2.77 Å), 2 Ga at 2.75 Å and 6 Rh (4 at 3.15, 1 at 3.18 and 1 at 3.19 Å)", "Rh2": "1 Ga at 2.72 Å, 7 Sc at 2.73 to 2.85 Å and 6 Rh (2 at 3.15, 1 at 3.17 and 3 at 3.20 Å)", "Ga": "8 Rh (4 at 2.72 and 4 at 2.75 Å) and 6 Sc (4 at 3.10 and 2 at 3.19 Å)"}, "lowest_mixture_of_other_formulas": [{"formula": "ScRh", "space_group": "Pm-3m", "share_of_atoms": 0.667, "formation_energy_eV_per_atom": -1.075, "structure_is_from": "the Materials Project"}, {"formula": "ScRh2Ga", "space_group": "Fm-3m", "share_of_atoms": 0.333, "formation_energy_eV_per_atom": -1.038, "structure_is_from": "the Materials Project"}], "energy_above_that_mixture_meV_per_atom": 19}, "structure": {"cell": {"a": 4.477, "b": 6.372, "c": 13.412}, "sites": [["Sc", "2a", 0, 0, 0], ["Sc", "4i", 0, 0, 0.3406], ["Sc", "4j", 0.5, 0, 0.1691], ["Rh", "4h", 0, 0.2504, 0.5], ["Rh", "8l", 0, 0.2515, 0.165], ["Ga", "2d", 0.5, 0, 0.5]], "relaxed_in": "r²SCAN", "before_relaxation": {"source": "a calculated one from the Alexandria database", "space_group": "Immm", "cell": {"a": 4.509, "b": 6.415, "c": 13.496}, "sites": [["Sc", "2a", 0, 0, 0], ["Sc", "4i", 0, 0, 0.3402], ["Sc", "4j", 0.5, 0, 0.1688], ["Rh", "4h", 0, 0.2505, 0.5], ["Rh", "8l", 0, 0.2513, 0.1653], ["Ga", "2d", 0.5, 0, 0.5]]}}, "notes_on_the_results": {"notes": ["The relaxed crystal is itself among the listed phases, one from Alexandria.", "No lower state came from starting with parallel spins."]}, "run_times": {"relaxation_and_ground_state": ["The learned potential PET-MAD, first guess at the structure, which DFT may not use (12 atoms): 17 s on 4 vCPUs (AMD EPYC).", "r²SCAN single point, 4 runs (12 atoms): from 16 s (48 k-points, spin-polarised) to 30 s (200 k-points, spin-polarised, light settings) on 4 vCPUs (AMD EPYC), summing to 88 s.", "r²SCAN single point (12 atoms, 480 k-points): 10 s on 16 vCPUs (AMD EPYC).", "r²SCAN relaxation, 2 runs (12 atoms): 11 s (192 k-points, 5 steps) and 17 s (480 k-points, 4 steps) on 16 vCPUs (AMD EPYC).", "r²SCAN single point with band energies (12 atoms, 243 k-points, bands at 220 k-points): 14 s on 16 vCPUs (AMD EPYC).", "Together these used 21 vCPU-minutes."]}}